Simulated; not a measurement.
{"formula": "BaMg3Ir", "space_group": "Pm-3m", "property": "electric field gradients and quadrupole couplings", "method": {"name": "r²SCAN", "program": "dft", "known_error": "In our tests on 74 crystals, 83 quadrupole couplings of various elements lay typically 10% from the measured ones, and within 25% four times in five, though small ones can be far off."}, "notes": ["The gradients are for atoms at rest. Vzz is the tensor's principal value of largest size. A coupling is the size of eQVzz/h, for the isotope's tabulated quadrupole moment Q (Stone, IAEA, INDC(NDS)-0833, 2021).", "Spin–orbit coupling is left out, which can move the gradients at and beside Ir. In our tests it moved some heavy elements' by next to nothing, and Bi's in Bi₂Se₃ by over half."], "values": {"sites": {"Ba": {"Vzz_1e21_V_per_m2": 0.0}, "Mg": {"Vzz_1e21_V_per_m2": -3.9, "asymmetry": 0.0, "Vzz_axis": "along ⟨100⟩ (towards a neighbouring Ir)", "isotope": "25Mg", "quadrupole_coupling_size_MHz": 18.8, "highest_NQR_line_MHz": 5.63}, "Ir": {"Vzz_1e21_V_per_m2": 0.0}}}, "structure": {"cell": {"a": 5.131}, "sites": [["Ba", "1a", 0, 0, 0], ["Mg", "3c", 0, 0.5, 0.5], ["Ir", "1b", 0.5, 0.5, 0.5]], "relaxed_in": "r²SCAN", "starting_structure": "a calculated one from the Alexandria database"}, "ground_state": {"method": "r²SCAN", "program": "dft", "energy_above_hull_meV_per_atom": 20, "magnetic_order": "none"}, "notes_on_the_results": {"notes": ["Among the atoms of Mg, Vzz lies along 3 different directions."]}, "run_times": {"this_property": ["r²SCAN single point with electric field gradients, 2 runs (5 atoms): 9 s (1,372 k-points) and 16 s (3,456 k-points) on 4 vCPUs (AMD EPYC)."]}}